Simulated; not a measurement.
{"formula": "AgCuHgSnS4", "space_group": "I-4", "property": "surface energy and work function", "of": {"face": "(1 0 3)", "terminations": ["half a plane of Ag, with S at 0.23 Å beneath it as cut", "half a plane of Ag, with S at 0.30 Å beneath it as cut"]}, "method": {"name": "r²SCAN on a slab", "program": "dft", "known_error": "In our r²SCAN tests, work functions were 0.2 eV too low on average and up to 0.7 (37 faces of 16 crystals), and five elements' mean surface energies within 21% of measurement; compounds' are untested."}, "notes": ["The surface stress is rough: in our test on one face of a metal, it went from 0.8 to 1.9 N/m with the mesh and the thickness.", "The cut leaves half of one plane on each side, and a face that ends in a whole plane can have very different values.", "The cut breaks 3.4 Ag–S (2.55 Å), 3.4 Cu–S (2.29 Å), 1.7 Hg–S (2.59 Å) and 1.7 Sn–S (2.44 Å) bonds per nm², for the two new faces together.", "The slab's two sides differ, so its energy and stress are their means, and any pair of numbers is in the order of the terminations.", "The slab is bare and stoichiometric. A learned potential (PET-OMat) chose its cut and starting positions, from which r²SCAN relaxed it, with its middle held. A reconstruction may have been missed, and no other thickness was tried.", "The values leave out spin–orbit coupling.", "The remaining notes are on the crystal's structure and ground state.", "r²SCAN puts Cu's and Ag's filled d levels too high, so such a compound's gap is typically 0.6 to 1.1 eV too narrow, and can close."], "caution": "Some of these results are doubtful; see the notes after them.", "structure": {"cell": {"a": 5.737, "c": 11.142}, "sites": [["Ag", "2a", 0, 0, 0], ["Cu", "2b", 0, 0, 0.5], ["Hg", "2c", 0, 0.5, 0.25], ["Sn", "2d", 0, 0.5, 0.75], ["S", "8g", 0.2199, 0.2426, 0.6176]], "relaxed_in": "r²SCAN", "starting_structure": "a calculated one from the Open Quantum Materials Database", "slab": {"atoms": 64, "thickness_A": 12.5, "surface_cell": {"a": 10.65, "b": 11.47, "gamma": 74.4}}}, "values": {"mean_surface_energy_J_per_m2": 0.46, "work_function_eV": [5.36, 5.67], "mean_tensile_surface_stress_averaged_over_directions_N_per_m": 0.3, "outer_atoms_move_out_from_slab_middle_A": [{"Ag": -0.79}, {"Ag": -0.87}]}, "ground_state": {"method": "r²SCAN", "program": "dft", "energy_above_hull_meV_per_atom": 2, "magnetic_order": "none"}, "notes_on_the_results": {"notes": ["Relaxing moves Hg atoms by up to 1.4 Å, so the values are of a face that has rearranged, and may no longer end as it was cut.", "Another cut of this face gives 0.43 J/m², as the mean of its two sides."]}, "run_times": {"this_property": ["The learned potential PET-OMat, first guess at the structure, which DFT may not use (8 atoms): 11 s on 4 vCPUs (AMD EPYC).", "The learned potential PET-OMat, screening and relaxations of candidate slabs, 3 runs (at most 112 atoms): from 70 s (1 face) to 5.3 min (14 faces) on 16 vCPUs (AMD EPYC), summing to 7.7 min.", "r²SCAN relaxation in a fixed cell, 5 runs (cell with vacuum): from 77 s (48 atoms, 25 k-points, 7 steps) to 3.8 min (64 atoms, 16 k-points, 7 steps) on 16 vCPUs (AMD EPYC), summing to 12 min.", "r²SCAN single point, 10 runs: from 38 s (8 atoms, 1,260 k-points) to 7.0 min (48 atoms, 48 k-points, cell with vacuum) on 16 vCPUs, summing to 21 min.", "r²SCAN single point with band energies, 3 runs (cell with vacuum): from 2.5 min (32 atoms, 60 k-points, bands at 22 k-points) to 4.5 min (48 atoms, 49 k-points, bands at 20 k-points) on 16 vCPUs, summing to 10 min.", "Together these used 14 vCPU-hours.", "These runs were for 5 cuts of its faces together."]}}